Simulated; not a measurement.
{"formula": "LuRh2", "space_group": "Fd-3m", "property": "relaxed structure and ground state", "method": {"name": "BLYP", "program": "dft", "in_general": "The crystal is relaxed with density functional theory in a plane-wave PAW code, using BLYP, a GGA functional, with spin. DFT starts from a learned potential's guess (PET-MAD or PET-OMat) where that lies near the starting structure, and from the starting structure too where the guess goes far. A few collinear magnetic orders are tried wherever a moment survives, and the relaxation keeps the starting symmetry unless such an order lowers it. All this is at 0 K, for perfectly ordered crystals, without zero-point energy, spin–orbit coupling, a Hubbard U or long-range dispersion forces."}, "structure": {"origin_choice": 2, "cell": {"a": 7.583}, "sites": [["Lu", "8a", 0.125, 0.125, 0.125], ["Rh", "16d", 0.5, 0.5, 0.5]], "relaxed_in": "BLYP", "starting_structure": "a measured one from the Crystallography Open Database", "before_relaxation": {"space_group": "Fd-3m", "origin_choice": 2, "cell": {"a": 7.416}, "sites": [["Lu", "8a", 0.125, 0.125, 0.125], ["Rh", "16d", 0.5, 0.5, 0.5]]}}, "values": {"volume_Å3_per_atom": 18.17, "density_g_per_cm3": 11.6, "formation_energy_eV_per_atom": -0.785, "band_gap_eV": 0.0, "magnetic_order": "none"}, "measured": ["Measured at an unlisted temperature: a = 7.416 Å (Transactions of the Metallurgical Society of AIME 236, 1509, 1966; COD 1537888). The relaxed volume is 6.9% larger."], "notes_on_the_results": {"notes": ["Relaxed LuRh₂: space group Fd-3m, 6 atoms in the primitive cell, 18.17 Å³ per atom, 11.60 g/cm³", "Neighbours: Lu has 12 Rh at 3.14 Å and 4 Lu at 3.28 Å. Rh has 6 Rh at 2.68 Å and 6 Lu at 3.14 Å [icosahedron].", "Formation energy: −0.785 eV per atom, from hcp Lu (space group P6_3/mmc) and fcc Rh (space group Fm-3m).", "Magnetism: no moments. No lower state came from starting with parallel spins.", "Band gap (BLYP): none, so it is a metal. The density of states at the Fermi level, averaged over about 0.1 eV, is 0.60 per eV per atom."]}, "run_times": {"this_calculation": ["BLYP single point, 5 runs (6 atoms): from 3 s (7×7×7 k-mesh, light settings) to 9 s (7×7×7 k-mesh, spin-polarised, light settings) on 4 vCPUs, summing to 28 s.", "BLYP relaxation (6 atoms, 7×7×7 k-mesh, 5 steps): 6 s on 4 vCPUs (AMD EPYC).", "BLYP single point with band energies (6 atoms, 432 k-points, bands at 72 k-points): 10 s on 4 vCPUs (Intel Xeon).", "Together these used 2.9 vCPU-minutes."]}}